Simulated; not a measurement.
{"material": "amorphous Si₆₈Al₂₆B₆ oxynitride with 18% N", "nominal_atomic_percent": {"Al": 9.67, "B": 2.23, "N": 11.3, "O": 51.49, "Si": 25.3}, "how_its_cells_were_made": "The learned potential PET-MAD-S 1.6 cooled 6 melts of about 100 atoms (starting temperature 4100 to 4500 K) at 110 to 120 K/ps, with its pressure corrected to DFT's, to 45% of their starting temperature, and then to 300 K in a few ps. VASP, in r²SCAN+rVV10 without spin, then relaxed each glass's atoms and volume at 0 K. Springs kept the hot anions from pairing. So fast a quench leaves more disorder than a real glass has, and the composition may really crystallise or unmix.", "cell": "Number 5 of 6. One cell's values scatter about the glass's.", "atoms_in_the_cell": {"Al": 10, "B": 2, "N": 12, "O": 52, "Si": 26}, "structure": {"method": "A learned potential's quench, last relaxed in r²SCAN+rVV10 by our DFT code.", "cubic_cell_side_angstrom": 10.784, "positions_angstrom": {"Al": [[2.76, 6.33, 4.94], [1.37, 7.01, 7.44], [4.44, 3.36, 0.44], [2.19, 5.63, 10.47], [1.48, 0.94, 1.24], [6.02, 1.7, 2.54], [0.51, 2.28, 3.8], [1.94, 2.56, 9.18], [6.42, 4.64, 1.88], [2.18, 9.84, 9.49]], "B": [[4.76, 5.27, 5.6], [0.46, 3.43, 10.5]], "N": [[4.43, 6.6, 5.81], [5.57, 3.39, 3.0], [2.12, 0.25, 5.78], [5.98, 8.39, 4.52], [1.76, 1.28, 3.02], [2.52, 6.47, 3.02], [10.39, 6.7, 8.09], [7.05, 8.48, 2.29], [5.84, 4.32, 5.59], [2.07, 2.82, 7.31], [10.73, 10.64, 1.03], [5.36, 6.19, 2.36]], "O": [[10.57, 5.65, 2.78], [2.51, 6.61, 8.9], [3.32, 4.69, 0.98], [6.71, 8.47, 10.12], [1.45, 4.26, 9.73], [1.98, 0.66, 8.63], [3.19, 9.91, 3.96], [4.78, 1.67, 1.18], [7.35, 1.35, 5.68], [4.13, 1.17, 7.34], [9.63, 1.52, 4.4], [6.13, 2.54, 8.03], [3.99, 1.91, 4.56], [8.2, 10.04, 4.31], [8.24, 5.58, 6.48], [8.72, 2.28, 7.61], [10.53, 4.01, 6.99], [4.14, 9.22, 6.34], [7.31, 0.18, 7.94], [1.72, 8.84, 0.08], [1.38, 2.4, 0.26], [8.28, 3.74, 4.6], [1.11, 3.45, 4.85], [9.94, 8.67, 10.49], [2.86, 0.22, 0.26], [7.92, 10.35, 0.57], [5.25, 9.85, 0.92], [7.79, 6.65, 8.82], [0.96, 8.82, 8.39], [3.82, 2.77, 9.57], [5.19, 0.61, 9.66], [9.55, 0.26, 9.33], [7.32, 6.13, 4.09], [9.53, 10.78, 6.53], [10.32, 4.11, 0.46], [5.92, 0.15, 3.3], [10.7, 2.63, 9.32], [6.31, 8.18, 7.3], [5.96, 4.08, 0.32], [1.96, 7.99, 5.77], [3.7, 9.0, 9.2], [8.97, 8.89, 8.16], [3.67, 4.57, 4.89], [1.7, 5.57, 6.3], [10.07, 3.15, 2.76], [0.35, 8.17, 2.32], [5.12, 6.74, 9.06], [8.19, 4.72, 1.94], [7.77, 1.88, 2.5], [8.91, 4.51, 8.86], [3.56, 6.96, 0.35], [1.01, 6.35, 0.68]], "Si": [[9.75, 3.33, 8.22], [2.51, 1.2, 7.12], [2.78, 9.44, 5.5], [9.76, 4.57, 1.87], [10.28, 8.2, 8.82], [6.5, 7.56, 8.79], [2.83, 0.75, 4.2], [8.89, 5.86, 7.96], [8.67, 2.66, 3.51], [8.67, 0.45, 5.24], [3.78, 7.47, 9.57], [6.35, 7.21, 3.29], [5.27, 8.08, 6.04], [4.48, 0.31, 0.29], [8.84, 10.46, 7.98], [7.41, 4.97, 5.23], [6.76, 9.62, 3.63], [6.74, 9.19, 0.77], [3.77, 6.12, 1.83], [4.78, 3.38, 4.44], [9.42, 10.4, 0.01], [1.24, 3.94, 6.37], [7.27, 1.68, 7.29], [0.97, 6.64, 2.26], [4.82, 1.81, 8.64], [0.42, 8.99, 0.94]]}}, "density": {"method": "The volume that VASP's r²SCAN+rVV10 gave after the learned potential's quench.", "known_error": "It was 4% from the measured density (root mean square) in 45 oxide glasses and dense films.", "g_per_cm3": 2.68}, "thermal_conductivity": {"method": "Calculated by the harmonic theory of Allen and Feldman, in r²SCAN+rVV10 without spin, by our plane-wave PAW DFT code. That relaxed the cell's atoms again at its volume, to 0.003 eV/Å, and found its force constants by perturbation theory, at 500 eV and Γ. They were interpolated to 4×4×4 wavevectors, with the long-ranged forces of the Born charges. A mode's diffusivity sums its couplings to the others by the heat flux, and we gave that sum's delta function a Gaussian's standard deviation of 1.6 meV, which is four spacings of the lower half of the modes. The modes have Bose–Einstein statistics, and the structure is frozen at every temperature. Anharmonicity, the long free paths of sound waves, any electrons' heat and a film's interfaces are left out.", "known_error": "It usually reads low, and it failed its check on films. For about 55 bulk oxide glasses at room temperature, it gave a median 0.8 of the measured value, and 0.65 to 1.1 for eight in ten. About a quarter of those were measured as diffusivities, which we multiplied by our own heat capacities. For 19 oxide and nitride films the median was 0.8 too, but that range was 0.5 to 1.6, and it predicted the changes between one laboratory's films no better than assuming none. In–Zn and In–Ga–Zn oxides read 0.45 to 0.75, and no oxide of Hf or Zr could be checked. Other temperatures are nearly unchecked, and the cold values can be much lower still, as Si₃N₄'s was at 100 K.", "at_300_k_w_per_m_k": 1.08, "along_x_y_and_z_at_300_k_w_per_m_k": [1.07, 1.15, 1.02], "by_temperature_w_per_m_k": {"100 K": 0.462, "150 K": 0.696, "200 K": 0.865, "250 K": 0.989, "300 K": 1.08, "400 K": 1.21, "500 K": 1.28, "600 K": 1.33}}, "dielectric_response": {"method": "Perturbation theory in r²SCAN+rVV10 by our DFT code, on a shifted 2×2×2 mesh, with the ions' part from the harmonic modes at Γ. One soft mode can dominate that part in a cell.", "known_error": "These weren't themselves checked against measurements. In 356 oxide cells both constants were a median 2% above those of a method in VASP, whose static constant erred by about 25% against measured oxides. That one was 1.6 to 1.8 times too high for five of nine films with much La or Zr, and only 0.4 to 0.6 of the four highest measured constants, those of Nb₂O₅, SrTa₂O₆, LaLuO₃ and a bismuth borate.", "electronic_dielectric_constant": 2.68, "static_dielectric_constant": 5.75, "mean_born_charges_e": {"Al": 2.76, "B": 2.03, "N": -2.01, "O": -1.74, "Si": 3.19}}, "run_times": ["r²SCAN+rVV10 relaxation, perturbation theory with a field and Allen–Feldman sums in our DFT code (102 atoms): 423 s on 16 vCPUs (AMD EPYC)."]}